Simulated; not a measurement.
{"formula": "Fe2Ni3Pt2", "space_group": "C2/m", "property": "band gap", "method": {"name": "HSE06, without phonons or spin–orbit coupling", "program": "dft", "known_error": "In our tests HSE06 closed several narrow gaps, of up to 0.3 eV, and an optical one of 0.75 eV. A zero can also be false where the real crystal has a lower symmetry."}, "notes": ["The remaining notes are on the crystal's structure and ground state.", "r²SCAN puts the magnetic metals Cr, Fe and Co too low in energy beside many of their compounds, so one that has been made can seem unstable, most of all where that element is among its competing phases.", "r²SCAN can give a metal moments that are too large, or that the real one lacks, and can choose the wrong order."], "values": {"band_gap_eV": 0.0}, "structure": {"cell": {"a": 8.304, "b": 3.643, "c": 5.831, "beta": 97.46}, "sites": [["Fe", "4i", 0.1418, 0, 0.4157], ["Ni", "2a", 0, 0, 0], ["Ni", "4i", 0.2894, 0, 0.8578], ["Pt", "4i", 0.4241, 0, 0.2785]], "relaxed_in": "r²SCAN", "starting_structure": "a calculated one from the Alexandria database"}, "ground_state": {"method": "r²SCAN", "program": "dft", "energy_above_hull_meV_per_atom": 76, "band_gap_eV": 0.0, "band_gap_with_spin_orbit_eV": 0.0, "magnetic_order": "ferromagnetic"}, "notes_on_the_results": {"notes": ["Neither spin has a gap at the Fermi level in HSE06.", "HSE06's result is from a start with a U on the d or f orbitals (but none in the result), which ends 2 meV per atom below the usual start, with no atom moved."]}, "run_times": {"this_property": ["HSE06 single point with band energies, 2 runs (7 atoms, 240 k-points, bands at 13 k-points, spin-polarised): 58 to 69 s each on 16 vCPUs (AMD EPYC).", "HSE06 single point (7 atoms, 240 k-points, spin-polarised): 51 s on 16 vCPUs (AMD EPYC).", "Together these used 47 vCPU-minutes."]}}